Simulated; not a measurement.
{"material": "amorphous C₈₃H₁₁Si₆ at 2.085 g/cm³", "family": "covalent amorphous films", "design": {"base": "C", "second": "H", "second_percent": 11, "third": "Si", "third_percent": 6, "fourth": null, "fourth_percent": 0, "packing": 68}, "nominal_atomic_percent": {"C": 83.0, "H": 11.0, "Si": 6.0}, "method": "One cell of this glass, which learned potentials quenched from the melt and DFT then relaxed. One cell's values scatter about the glass's. Springs hindered gas molecules from forming while it was hot, and where there is Si they also hinder any O from bonding to C or H. The density is an input. So fast a quench leaves far more dangling bonds than a real film has, and the composition may really crystallise or unmix. VASP then calculated the cells in r²SCAN+rVV10 at one k-point, without spin. A cell counts as relaxed if no force is over 0.15 eV/Å. A learned potential proposes how the ions follow a strain or a field, and directions in which it slides are pinned. That can leave one cell's modulus a fifth too high. The moduli are Voigt's averages, an upper bound. Neighbours are counted within 0.4 Å of the sum of their covalent radii but not across four-membered rings, and their means are over the atoms other than hydrogen. The mean bond length averages each kind of bond's median, and leaves out bonds to hydrogen. The formation energy is from the elements' crystals and molecules, whose runs had their own cutoff and k-meshes, with no correction. The electrons' responses are plain r²SCAN's. The spectrum is of independent electrons on a finer mesh, with the empty bands raised by HSE06's shift. The index is at 633 nm, from ε∞ in a finite field, with that spectrum's dispersion. A defect's absorption can pull a cell's index below √ε∞.", "check_against_measurements": {"summary": "Against measurements on deposited films, at their measured densities, this method's mean error, and its root-mean-square error in a change, were: Young's modulus 15% high and 31% (9 cases, and 4 with no value); index 31% high and 76% (10 cases, and 7 with no value); dielectric constant κ 4% low and 23% (13 cases, and 1 with no value). Over amorphous materials of all sorts, they were 1% high and 2% for 50 bond lengths, and 1% high and 13% for 53 coordination numbers. The index did no better than predicting no change. No formation energy or thermal conductivity was compared.", "properties": {"Young's modulus": {"bar": "missed, with an error in a change of 31%, against a bar of 22% and 143% for predicting no change", "least_change_taken_as_resolved": "37%"}, "dielectric constant κ": {"bar": "missed, with an error in a change of 23%, against a bar of 15% and 40% for predicting no change", "least_change_taken_as_resolved": "27%"}, "mean bond length": {"bar": "missed, with an error in a change of 2.7% among films, against a bar of 2% and 22% for predicting no change", "least_change_taken_as_resolved": "4%"}, "mean coordination number": {"bar": "missed, with an error in a change of 13% (15% among films), against a bar of 10% and 69% for predicting no change", "least_change_taken_as_resolved": "17%"}}, "failed": {"refractive index": "an error in a change of 76%, against a bar of 3.5% and 18% for predicting no change"}}, "atoms_in_the_cell": {"C": 91, "H": 12, "Si": 7}, "density_g_per_cm3": 2.085, "youngs_modulus_gpa": 201.32, "mean_coordination": 3.306, "mean_bond_length_angstrom": 1.513, "formation_energy_ev_per_atom": 0.415, "pressure_gpa": 5.374, "bulk_modulus_gpa": 120.353, "shear_modulus_gpa": 82.427, "hse06_gap_between_levels_at_gamma_ev": 0.532, "failures": ["It gave no response to a field. Its gap in r²SCAN is under 0.25 eV, which is too narrow for a finite field."], "structure_from_the_learned_potential": {"cubic_cell_side_angstrom": 10.121, "positions_angstrom": {"C": [[9.737, 1.708, 4.813], [6.723, 9.977, 1.321], [3.994, 9.402, 7.077], [7.453, 4.107, 9.427], [0.653, 7.203, 1.169], [1.486, 6.866, 7.785], [0.296, 5.481, 9.814], [5.576, 4.359, 6.312], [5.314, 6.834, 6.259], [0.694, 0.255, 3.037], [9.198, 7.876, 6.78], [0.305, 5.892, 5.954], [2.168, 5.606, 7.222], [5.808, 7.772, 1.768], [0.461, 8.01, 2.269], [9.368, 8.174, 4.396], [6.768, 8.595, 1.152], [0.497, 7.2, 6.648], [6.358, 9.243, 6.339], [7.793, 2.78, 9.541], [5.602, 1.829, 2.209], [3.65, 8.093, 7.447], [5.597, 3.79, 0.884], [0.961, 3.519, 6.081], [9.659, 6.106, 3.466], [5.3, 1.352, 6.73], [3.449, 0.034, 3.053], [6.541, 1.977, 6.43], [0.899, 2.707, 4.785], [7.606, 9.895, 6.297], [7.707, 1.136, 6.29], [1.149, 9.212, 2.419], [6.988, 5.866, 5.086], [2.457, 9.575, 0.301], [0.211, 3.91, 2.425], [6.078, 2.504, 1.108], [10.009, 0.394, 4.163], [4.411, 4.271, 1.66], [0.112, 5.915, 1.099], [1.321, 7.491, 10.072], [3.167, 1.465, 3.474], [5.802, 0.451, 2.233], [7.284, 7.221, 5.24], [6.474, 5.929, 0.457], [9.885, 0.301, 6.929], [8.04, 6.456, 8.742], [9.664, 4.588, 9.008], [8.477, 7.673, 8.143], [5.631, 6.433, 1.454], [7.324, 0.6, 0.334], [5.83, 5.611, 5.77], [2.147, 0.695, 9.931], [7.476, 8.086, 0.076], [3.417, 7.945, 2.133], [9.032, 2.26, 9.069], [9.792, 7.484, 3.29], [8.299, 5.03, 8.578], [9.194, 0.921, 9.021], [1.21, 4.945, 6.346], [0.845, 3.112, 3.323], [2.162, 8.435, 9.564], [3.561, 5.49, 7.173], [4.451, 5.759, 1.844], [1.57, 0.885, 8.545], [9.298, 5.896, 4.984], [7.055, 1.955, 0.27], [6.646, 3.386, 6.211], [2.218, 1.891, 0.703], [4.219, 6.826, 7.079], [8.0, 0.066, 9.231], [4.787, 9.753, 2.69], [0.188, 0.268, 8.37], [7.958, 3.871, 5.876], [9.918, 5.276, 2.372], [6.402, 4.591, 0.105], [9.992, 3.274, 8.564], [9.507, 9.416, 4.859], [4.724, 8.434, 2.315], [9.075, 9.352, 6.326], [2.327, 8.132, 8.101], [6.27, 7.878, 5.938], [8.114, 8.71, 9.134], [8.719, 7.303, 5.366], [2.548, 9.229, 1.879], [9.209, 1.485, 6.27], [3.302, 6.553, 2.066], [8.101, 5.039, 5.194], [4.293, 4.276, 6.894], [0.97, 6.494, 9.152], [7.358, 6.738, 9.921], [5.211, 10.042, 6.697]], "H": [[2.353, 6.039, 2.093], [3.504, 4.063, 1.072], [8.955, 2.234, 4.252], [3.273, 2.169, 0.789], [1.07, 7.861, 5.971], [8.132, 4.746, 7.539], [0.269, 3.526, 1.404], [3.125, 9.517, 3.884], [1.742, 2.754, 0.235], [7.295, 0.374, 8.443], [0.215, 9.348, 8.691], [4.763, 3.532, 4.324]], "Si": [[3.776, 2.532, 6.968], [1.619, 2.686, 7.912], [2.435, 1.618, 5.195], [2.224, 10.008, 7.094], [4.396, 2.841, 3.095], [9.429, 3.191, 6.753], [1.648, 1.733, 2.49]]}}, "structure_relaxed_by_dft": {"cubic_cell_side_angstrom": 10.121, "positions_angstrom": {"C": [[9.721, 1.684, 4.804], [6.777, 9.992, 1.231], [4.027, 9.382, 7.167], [7.349, 4.107, 9.246], [0.749, 7.212, 1.244], [1.433, 6.891, 7.829], [0.333, 5.512, 9.898], [5.469, 4.373, 6.161], [5.204, 6.835, 6.103], [0.742, 0.249, 3.074], [9.15, 7.872, 6.762], [0.251, 5.873, 5.994], [2.09, 5.561, 7.334], [5.916, 7.786, 1.794], [0.539, 8.022, 2.319], [9.379, 8.179, 4.423], [6.86, 8.598, 1.142], [0.478, 7.215, 6.653], [6.269, 9.24, 6.239], [7.638, 2.775, 9.23], [5.628, 1.839, 2.096], [3.646, 8.07, 7.453], [5.586, 3.805, 0.802], [0.774, 3.446, 6.357], [9.696, 6.12, 3.516], [5.232, 1.357, 6.718], [3.538, 0.046, 3.127], [6.431, 1.98, 6.29], [0.874, 2.661, 4.966], [7.507, 9.886, 6.16], [7.577, 1.131, 6.09], [1.231, 9.233, 2.463], [6.931, 5.898, 4.993], [2.523, 9.588, 0.361], [0.326, 3.924, 2.548], [6.075, 2.507, 0.973], [10.007, 0.373, 4.182], [4.446, 4.29, 1.658], [0.21, 5.914, 1.174], [1.363, 7.506, 0.004], [3.24, 1.484, 3.6], [5.873, 0.473, 2.169], [7.226, 7.247, 5.168], [6.542, 5.922, 0.454], [9.515, 0.409, 7.099], [8.094, 6.41, 8.707], [9.696, 4.503, 9.238], [8.467, 7.62, 8.099], [5.72, 6.431, 1.484], [7.332, 0.609, 0.186], [5.725, 5.622, 5.606], [2.154, 0.706, 10.007], [7.61, 8.054, 0.092], [3.517, 7.961, 2.203], [8.869, 2.367, 8.561], [9.843, 7.506, 3.331], [8.369, 4.978, 8.605], [9.019, 0.863, 8.478], [1.064, 4.907, 6.483], [0.893, 3.129, 3.502], [2.191, 8.45, 9.611], [3.48, 5.487, 7.117], [4.544, 5.768, 1.888], [1.586, 0.924, 8.597], [9.253, 5.901, 4.991], [7.019, 1.953, 0.075], [6.525, 3.393, 6.052], [2.264, 1.88, 0.809], [4.136, 6.81, 6.972], [7.907, 0.018, 9.048], [4.895, 9.776, 2.727], [0.241, 0.272, 8.372], [7.835, 3.854, 5.716], [10.013, 5.285, 2.454], [6.374, 4.609, 0.012], [10.048, 3.214, 9.038], [9.523, 9.427, 4.914], [4.84, 8.454, 2.372], [8.964, 9.366, 6.335], [2.306, 8.158, 8.114], [6.182, 7.887, 5.828], [8.143, 8.669, 9.092], [8.683, 7.308, 5.363], [2.646, 9.252, 1.953], [9.06, 1.49, 6.133], [3.392, 6.58, 2.139], [8.03, 5.051, 5.105], [4.224, 4.279, 6.821], [0.938, 6.54, 9.2], [7.476, 6.701, 9.944], [5.18, 10.041, 6.694]], "H": [[2.442, 6.066, 2.158], [3.511, 4.119, 1.101], [9.0, 2.214, 4.166], [3.343, 2.073, 0.895], [1.066, 7.874, 5.987], [8.44, 4.703, 7.525], [0.435, 3.533, 1.535], [3.246, 9.528, 3.97], [1.822, 2.779, 0.37], [7.06, 0.162, 8.353], [0.198, 9.346, 8.677], [5.02, 3.52, 4.262]], "Si": [[3.755, 2.556, 7.095], [1.584, 2.766, 8.11], [2.458, 1.619, 5.347], [2.319, 9.997, 7.216], [4.488, 2.841, 3.093], [9.123, 3.12, 6.785], [1.719, 1.75, 2.625]]}}, "run_times": ["melt and quenches on learned NEPs in LAMMPS, and an anneal on PET-MAD-S 1.6, 6 runs (107 to 110 atoms): 4,160 to 6,914 s each on 4 vCPUs (AMD EPYC, Intel Xeon).", "r²SCAN+rVV10 relaxation in VASP, 4 runs (107 to 110 atoms): 334 to 653 s each on 16 vCPUs (AMD EPYC, Intel Xeon).", "a step, with no result, 3 runs: 50 to 84 s each on 16 vCPUs (AMD EPYC, Intel Xeon).", "r²SCAN+rVV10 elastic constants in VASP, 4 runs (107 to 110 atoms): 378 to 1,570 s each on 16 vCPUs (AMD EPYC, Intel Xeon).", "HSE06 levels in VASP, 3 runs (107 to 110 atoms): 84 to 105 s each on 16 vCPUs (AMD EPYC, Intel Xeon).", "r²SCAN optical spectrum in VASP, 3 runs (107 to 110 atoms): 372 to 535 s each on 16 vCPUs (AMD EPYC)."]}